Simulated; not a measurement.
{"formula": "Eu2Co(SO4)2(TeO3)2", "space_group": "P-1", "property": "surface energy and work function", "of": {"face": "(0 0 1)", "termination": "half a plane of Co, with O at 0.45 Å beneath it as cut"}, "method": {"name": "r²SCAN on a slab", "program": "dft"}, "notes": ["The cut leaves half of one plane on each side, and a face that ends in a whole plane can have very different values.", "The cut breaks 7.3 Co–O (1.91 to 1.92 Å) bonds per nm², for the two new faces together.", "The slab is bare and stoichiometric. A learned potential (PET-OMat) chose its cut and starting positions, from which r²SCAN relaxed it.", "The values leave out spin–orbit coupling.", "The remaining notes are on the crystal's structure and ground state.", "r²SCAN can make the volume of a compound of divalent Eu 5% too small. It also binds trivalent Eu too weakly, by about 0.6 eV for each Eu atom beyond its usual error, in our test against measurement.", "r²SCAN can choose the wrong magnetic order in a metal."], "caution": "Some of these results are doubtful; see the notes after them.", "structure": {"cell": {"a": 5.306, "b": 7.796, "c": 8.137, "alpha": 66.9, "beta": 72.15, "gamma": 88.69}, "sites": [["Eu", "2i", 0.1211, 0.2548, 0.5144], ["Co", "1a", 0, 0, 0], ["Te", "2i", 0.4665, 0.7414, 0.1391], ["S", "2i", 0.186, 0.7512, 0.7611], ["O", "2i", 0.006, 0.5987, 0.7824], ["O", "2i", 0.0911, 0.7895, 0.936], ["O", "2i", 0.1775, 0.9183, 0.5924], ["O", "2i", 0.2365, 0.9359, 0.1455], ["O", "2i", 0.2631, 0.5881, 0.3861], ["O", "2i", 0.2813, 0.1639, 0.7859], ["O", "2i", 0.5407, 0.2985, 0.2609]], "relaxed_in": "r²SCAN", "starting_structure": "a calculated one from the Materials Project", "slab": {"atoms": 84, "thickness_A": 14.2, "surface_cell": {"a": 7.8, "b": 10.61, "gamma": 91.3}}}, "values": {"surface_energy_J_per_m2": null, "work_function_eV": null}, "ground_state": {"method": "r²SCAN", "program": "dft", "energy_above_hull_meV_per_atom": 0, "magnetic_order": "ferromagnetic", "kind_of_order_is_decided_in_this_method": false}, "notes_on_the_results": {"notes": ["The slab, or the cell that it's set against, may not have kept the crystal's state of spins and orbitals. So its figures are unreliable, and none is given as a value.", "In r²SCAN+U (U = 2.3 eV on Co) the crystal is a metal. Here it's relaxed and cut without the U, which our slabs keep only for closed shells, or for magnets with a clear gap. The slab's d or f electrons may still have settled in other orbitals than the crystal's, which isn't checked directly.", "The remaining notes are on the crystal's structure and ground state.", "The crystal's relaxation moved far from the starting structure.", "Its Eu has a moment of about 6 μB, which marks it as trivalent, or nearly so. The real trivalent ion has no moment in its ground state, since its orbital moment, which is left out here, cancels its spin. r²SCAN also puts its one empty majority-spin 4f level at or just above the Fermi level, which closes any real gap or makes it far too narrow.", "The magnetic order is undecided, since the lowest states are too close to rank with confidence.", "The ground state's Fermi level lies less than 0.1 eV above a gap of about 0.4 eV, with 1 electron between them for every 21 atoms, and less than 0.1 eV below a gap of about 0.5 eV, with 1 hole between them for every 21 atoms. r²SCAN puts europium's filled 4f states too high, which often closes a gap, and then makes its magnetic order unreliable. In that functional the crystal's electrons nearly fill whole bands, so the real one may well be a semiconductor."], "on_the_method": {"known_error": "None applies, since it gives no value."}}, "run_times": {"this_property": ["The learned potential PET-OMat, first guess at the structure, which DFT may not use (21 atoms): 13 s on 4 vCPUs (Intel Xeon).", "The learned potential PET-OMat, screening and relaxations of candidate slabs, 3 runs (at most 96 atoms): from 2.7 min (1 face) to 7.5 min (12 faces) on 16 vCPUs, summing to 14 min.", "r²SCAN relaxation in a fixed cell, 3 runs (spin-polarised, cell with vacuum): from 3.5 min (42 atoms, 35 k-points, 6 steps) to 13 min (84 atoms, 20 k-points, 8 steps) on 16 vCPUs (AMD EPYC), summing to 24 min.", "r²SCAN single point, 6 runs (spin-polarised): from 4.0 min (21 atoms, 770 k-points) to 9.6 min (84 atoms, 42 k-points, cell with vacuum) on 16 vCPUs (AMD EPYC), summing to 35 min.", "Together these used 19 vCPU-hours.", "These runs were for 3 cuts of its faces together."]}}